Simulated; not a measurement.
{"formula": "MgB7", "space_group": "Imma", "property": "surface energy and band edges", "of": {"face": "(1 1 0)", "terminations": ["half a plane of B, with B at 0.28 Å beneath it as cut", "half a plane of B, with Mg at 0.45 Å beneath it as cut"]}, "method": {"name": "r²SCAN on a slab, with HSE06 for the band edges that are marked so", "program": "dft", "known_error": "In our tests on ten faces, ionisation energies were on average 0.4 eV off in HSE06 and 0.8 in r²SCAN, and up to 1.1 and 1.7 too low (MgO), and seven faces' affinities 0.3 and 0.4 eV off on average, and up to 0.9 and 1.2; the surface energy is untested."}, "notes": ["The band edges given are the crystal's own.", "Broken B–B bonds may be left dangling, and a face that rebonds can have a far lower energy and other band edges.", "The surface stress is rough: in our test on one face of a metal, it went from 0.8 to 1.9 N/m with the mesh and the thickness.", "The cut leaves half of one plane on each side, and a face that ends in a whole plane can have very different values.", "The slab's two sides differ, so its energy and stress are their means, and any pair of numbers is in the order of the terminations.", "The slab is bare and stoichiometric. A learned potential (PET-OMat) chose its cut and starting positions, from which r²SCAN relaxed it, with its middle held. A reconstruction may have been missed.", "The remaining notes are on the crystal's structure and ground state.", "The gap in r²SCAN is typically 20 to 30% too narrow, by our tests."], "caution": "Some of these results are doubtful; see the notes after them.", "structure": {"cell": {"a": 5.957, "b": 10.436, "c": 8.1}, "sites": [["Mg", "4c", 0.25, 0.25, 0.25], ["Mg", "4e", 0, 0.25, 0.6348], ["B", "8h", 0, 0.0825, 0.1761], ["B", "8h", 0, 0.1411, 0.3843], ["B", "8h", 0, 0.1662, 0.9755], ["B", "16j", 0.1557, 0.0637, 0.8368], ["B", "16j", 0.2468, 0.078, 0.0447]], "relaxed_in": "r²SCAN", "starting_structure": "a measured one from the Crystallography Open Database", "slab": {"atoms": 192, "thickness_A": 15.5, "surface_cell": {"a": 7.25, "b": 13.55, "gamma": 97.7}}}, "values": {"mean_surface_energy_J_per_m2": 2.9, "ionisation_energy_eV": [5.12, 4.46], "electron_affinity_eV": [3.42, 2.77], "ionisation_energy_hse06_eV": [5.44, 4.8], "electron_affinity_hse06_eV": [3.28, 2.64], "work_function_eV": [4.22, 3.57], "mean_tensile_surface_stress_averaged_over_directions_N_per_m": 1.3, "outer_atoms_move_out_from_slab_middle_A": [{"B": {"least": -0.37, "greatest": -0.1}}, {"B": {"least": -1.23, "greatest": -0.55}}]}, "ground_state": {"method": "r²SCAN", "program": "dft", "energy_above_hull_meV_per_atom": 0, "magnetic_order": "none"}, "notes_on_the_results": {"notes": ["Relaxing forms new B–B bonds of 1.60 Å in place of severed ones.", "It moves B atoms by up to 1.8 Å, so the values are of a face that has rearranged, and may no longer end as it was cut.", "The slab has no gap, because its faces have states of their own or charge passes between them. Moments or a larger reconstruction could open a gap and lower the energy.", "HSE06 was run on a mesh that is coarse for a slab with no gap, so its band edges are less sure.", "The cut breaks 28.8 B–B (1.74 to 1.85 Å) and 19.5 Mg–B (2.17 to 2.76 Å) bonds per nm², besides 9.2 Mg–B (2.82 to 2.84 Å) contacts, for the two new faces together.", "Another cut of this face gives 2.99 J/m², as the mean of its two sides.", "Another cut of this face gives 2.85 J/m², as the mean of its two sides.", "Another cut of this face gives 3.01 J/m²."]}, "run_times": {"this_property": ["The learned potential PET-OMat, first guess at the structure, which DFT may not use (32 atoms): 7 s on 4 vCPUs (AMD EPYC).", "The learned potential PET-OMat, screening and relaxations of candidate slabs, 4 runs: from 2.5 min (at most 200 atoms, 1 face) to 9.3 min (at most 128 atoms, 12 faces) on 16 vCPUs, summing to 21 min.", "r²SCAN single point, 29 runs: from 14 s (64 atoms, 16 k-points, cell with vacuum) to 34 min (192 atoms, 32 k-points, cell with vacuum) on 16 vCPUs, summing to 2.9 h.", "r²SCAN single point, 4 runs: from 4 s (32 atoms, 45 k-points) to 26 s (64 atoms, 6 k-points, cell with vacuum) on 4 vCPUs (AMD EPYC), summing to 45 s.", "r²SCAN relaxation in a fixed cell, 15 runs (cell with vacuum): from 54 s (64 atoms, 9 k-points, 7 steps) to 67 min (192 atoms, 15 k-points, 6 steps) on 16 vCPUs, summing to 3.4 h.", "r²SCAN single point with band energies, 3 runs (cell with vacuum): from 3.0 min (96 atoms, 12 k-points, bands at 22 k-points) to 15 min (192 atoms, 12 k-points, bands at 17 k-points) on 16 vCPUs (AMD EPYC), summing to 22 min.", "r²SCAN single point with band energies, 2 runs (32 atoms, bands at 1 k-point): 4 s (45 k-points) and 5 s (32 k-points) on 4 vCPUs (AMD EPYC).", "HSE06 single point with band energies (32 atoms, 45 k-points, bands at 6 k-points): 1.7 min on 16 vCPUs (Intel Xeon).", "HSE06 single point, 5 runs (cell with vacuum): from 7.3 min (64 atoms, 6 k-points) to 1.9 h (128 atoms, 6 k-points) on 16 vCPUs, summing to 3.2 h.", "HSE06 single point (128 atoms, 6 k-points, cell with vacuum): 26 min on 32 vCPUs (AMD EPYC).", "Together these used 178 vCPU-hours.", "These runs were for 6 cuts of its faces together."]}}